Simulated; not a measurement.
{"formula": "Pt2NbGa", "space_group": "P6_3/mmc", "property": "relaxed structure and formation energy", "method": {"name": "r²SCAN", "program": "dft", "known_error": "On alloys and other crystals with few anions or none in our tests, it missed measured formation enthalpies by 0.05 eV per atom and volumes by 1.5% on average. Its competing phases and elements may have used any of our builds. Put on one zero, their energies agreed within 0.13 meV per atom in nine of ten, but about one magnetic run in fifty ended in another state."}, "notes": ["A learned potential took the relaxation's first steps, and DFT finished it. No distortion of lower symmetry was looked for, except any that an order of spins or orbitals brings, so the crystal may be unstable against one.", "The values with spin–orbit coupling rest on a further run, with no atom moved. All the others leave it out.", "The hull is built from a list of measured and predicted phases of these elements, in the same method. Most of those were relaxed by a learned potential and then loosely by DFT, which in a few left the potential's cell as it was.", "In our tests the cohesive energies of 22 transition metals missed by 0.4 eV per atom on average, and a compound carries its elements' errors in proportion.", "The states at the Fermi level are averaged over about 0.1 eV.", "The formation energy is relative to fcc Pt, bcc Nb and α-Ga.", "Our list of phases has no other structure of this formula, so none was compared."], "structure": {"cell": {"a": 4.255, "c": 8.359}, "sites": [["Pt", "4f", "1/3", "2/3", 0.588], ["Nb", "2c", "1/3", "2/3", 0.25], ["Ga", "2a", 0, 0, 0]], "relaxed_in": "r²SCAN", "before_relaxation": {"source": "a calculated one from the Alexandria database", "space_group": "P6_3/mmc", "cell": {"a": 4.293, "c": 8.412}, "sites": [["Pt", "4f", "1/3", "2/3", 0.588], ["Nb", "2c", "1/3", "2/3", 0.25], ["Ga", "2a", 0, 0, 0]]}}, "values": {"formation_energy_eV_per_atom": -0.678, "energy_above_hull_meV_per_atom": 65, "cohesive_energy_eV_per_atom": 5.84, "band_gap_eV": 0.0, "states_at_fermi_level_per_eV_per_atom": 0.65, "unenhanced_sommerfeld_coefficient_mJ_per_K2_per_mol_of_atoms": 1.53, "density_g_per_cm3": 14.01, "volume_Å3_per_atom": 16.38, "magnetic_order": "none", "formation_energy_with_spin_orbit_eV_per_atom": -0.67, "band_gap_with_spin_orbit_eV": 0.0, "states_at_fermi_level_with_spin_orbit_per_eV_per_atom": 0.56, "dimensions_of_bonding": 3, "is_polar": false, "nearest_neighbours_Å": {"Pt–Ga": 2.56, "Pt–Nb": 2.8}, "neighbours": {"Pt": "3 Ga at 2.56 Å, 4 Pt (1 at 2.71 and 3 at 2.86 Å) and 4 Nb (3 at 2.80 and 1 at 2.83 Å)", "Nb": "8 Pt (6 at 2.80 and 2 at 2.83 Å) and 6 Ga at 3.23 Å", "Ga": "6 Pt at 2.56 Å and 6 Nb at 3.23 Å"}, "lowest_mixture_of_other_formulas": [{"formula": "Nb3Pt4Ga2", "space_group": "C2/m", "share_of_atoms": 0.562, "formation_energy_eV_per_atom": -0.75, "structure_is_by_analogy": true}, {"formula": "PtGa", "space_group": "P6_3/mmc", "share_of_atoms": 0.25, "formation_energy_eV_per_atom": -0.708, "structure_is_from": "Alexandria"}, {"formula": "NbPt2", "space_group": "Immm", "share_of_atoms": 0.188, "formation_energy_eV_per_atom": -0.77, "structure_is_from": "the Materials Project"}], "energy_above_that_mixture_meV_per_atom": 65}, "notes_on_the_results": {"notes": ["No lower state came from starting with parallel or opposed spins."]}, "run_times": {"relaxation_and_ground_state": ["The learned potential PET-MAD, first guess at the structure, which DFT may not use (8 atoms): 14 s on 4 vCPUs (AMD EPYC).", "r²SCAN single point, 8 runs (8 atoms): from 7 s (320 k-points, light settings) to 39 s (320 k-points, spin-polarised, light settings) on 4 vCPUs (Intel Xeon), summing to 2.3 min.", "r²SCAN single point, 3 runs (16 atoms, spin-polarised, light settings): from 15 s (192 k-points) to 18 s (160 k-points) on 16 vCPUs (Intel Xeon), summing to 50 s.", "r²SCAN relaxation (8 atoms, 405 k-points, 5 steps): 28 s on 4 vCPUs (Intel Xeon).", "r²SCAN single point with band energies (8 atoms, 405 k-points, bands at 158 k-points): 28 s on 4 vCPUs (Intel Xeon).", "r²SCAN single point with density of states (8 atoms, 196 k-points, 1,568-point k-mesh for the density of states): 17 s on 4 vCPUs (Intel Xeon).", "r²SCAN+SOC single point with density of states (8 atoms, 196 k-points, 1,568-point k-mesh for the density of states): 11 s on 16 vCPUs (AMD EPYC).", "Together these used 31 vCPU-minutes."]}}